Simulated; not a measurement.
{"formula": "Zr6FeRu5", "space_group": "Immm", "property": "electric field gradients and quadrupole couplings", "method": {"name": "r²SCAN", "program": "dft", "known_error": "In our tests on 74 crystals, none a known magnet or with a U, 83 quadrupole couplings lay typically 10% from the measured ones, but small ones can be far off, and in four salts with nearly degenerate d orbitals Fe's Mössbauer splittings were mostly 1.6 to 3 times too large."}, "notes": ["The gradients are for atoms at rest. Vzz is the tensor's principal value of largest size. A coupling is the size of eQVzz/h, for the isotope's tabulated quadrupole moment Q (Stone, IAEA, INDC(NDS)-0833, 2021). A site's number counts its element's sites in the structure's order.", "The gradients are those of the magnetic state, whose order, uneven filling of the orbitals or slight distortion can give a site a gradient or an asymmetry that the structure's symmetry forbids. Where it makes a site's atoms differ, the largest is given. An NQR line leaves out the hyperfine field of that order, which would split it.", "The remaining notes are on the crystal's structure and ground state.", "r²SCAN puts the magnetic metals Cr, Fe and Co too low in energy beside many of their compounds, so one that has been made can seem unstable, most of all where that element is among its competing phases.", "r²SCAN can give a metal moments that are too large, or that the real one lacks, and can choose the wrong order."], "caution": "Some of these results are doubtful; see the notes after them.", "values": {"sites": {"Zr1": {"Vzz_1e21_V_per_m2": 1.36, "asymmetry": 0.36, "isotope": "91Zr", "quadrupole_coupling_size_MHz": 5.78, "highest_NQR_line_MHz": 1.69}, "Zr2": {"Vzz_1e21_V_per_m2": 0.69, "asymmetry": 0.64, "isotope": "91Zr", "quadrupole_coupling_size_MHz": 2.92, "highest_NQR_line_MHz": 0.819}, "Fe": {"Vzz_1e21_V_per_m2": -0.22, "asymmetry": 0.54}, "Ru1": {"Vzz_1e21_V_per_m2": -0.81, "asymmetry": 0.78, "Vzz_axis": "at 85° to its shortest bond (to Zr)", "isotope": "101Ru", "quadrupole_coupling_size_MHz": 9.0, "highest_NQR_line_MHz": 2.47}, "Ru2": {"Vzz_1e21_V_per_m2": -0.65, "asymmetry": 0.29, "Vzz_axis": "along c", "isotope": "101Ru", "quadrupole_coupling_size_MHz": 7.19, "highest_NQR_line_MHz": 2.12}, "Ru3": {"Vzz_1e21_V_per_m2": 0.45, "asymmetry": 0.5, "Vzz_axis": "along b", "isotope": "101Ru", "quadrupole_coupling_size_MHz": 5.05, "highest_NQR_line_MHz": 1.45}}}, "structure": {"cell": {"a": 4.593, "b": 6.504, "c": 13.781}, "sites": [["Zr", "4g", 0, 0.2476, 0], ["Zr", "8l", 0, 0.2514, 0.3345], ["Fe", "2b", 0, 0.5, 0.5], ["Ru", "2c", 0.5, 0.5, 0], ["Ru", "4i", 0, 0, 0.1668], ["Ru", "4j", 0.5, 0, 0.3332]], "relaxed_in": "r²SCAN", "starting_structure": "a calculated one from the Alexandria database"}, "ground_state": {"method": "r²SCAN", "program": "dft", "energy_above_hull_meV_per_atom": 25, "magnetic_order": "antiferromagnetic"}, "notes_on_the_results": {"notes": ["At Ru1, a coarser mesh of k-points changes the gradient by 13%.", "At Ru2, a coarser mesh of k-points changes the gradient by 9%.", "At Ru3, a coarser mesh of k-points changes the gradient by 20%.", "By Löwdin's projections, Ru1's d orbitals hold 7.44 electrons, and dxy + dx²−y² − (dxz + dyz)/2 − dz² is −0.01, with z along the axis of Vzz; Ru2's d orbitals hold 7.43 electrons, and dxy + dx²−y² − (dxz + dyz)/2 − dz² is 0.00, with z along the axis of Vzz; Ru3's d orbitals hold 7.44 electrons, and dxy + dx²−y² − (dxz + dyz)/2 − dz² is +0.02, with z along the axis of Vzz. These counts move charge from anions to cations, so they compare only between sites with like neighbours, and to about 0.03 electron. A positive imbalance makes Vzz more positive, but uneven p orbitals, which aren't counted, often outweigh it.", "At Zr1, Zr2 and Fe, a coarser mesh of k-points may change the gradient by up to a quarter, or by 0.04 × 10²¹ V/m² where it is small."]}, "run_times": {"this_property": ["r²SCAN single point with electric field gradients, 2 runs (24 atoms, spin-polarised): 2.4 min (240 k-points) and 2.7 min (480 k-points) on 16 vCPUs (AMD EPYC).", "r²SCAN single point (24 atoms, 240 k-points, spin-polarised): 2.3 min on 16 vCPUs (AMD EPYC).", "Together these used 2.0 vCPU-hours."]}}